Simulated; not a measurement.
{"title": "The residual resistivity of CuAl2 (θ phase) with vacancies on sites of Cu, 11.9 for each 100 of all its sites, which is 36% of its Cu sites", "composition, at.%": {"Cu": 24.3, "Al": 75.7}, "the perfect crystal": "CuAl2 (θ phase), I4/mcm (140)", "series": ["The residual resistivity of CuAl2 (θ phase) with vacancies on sites of Cu", "The residual resistivity of CuAl2 (θ phase) with defects, about 12 for each 100 of all the crystal's sites", "The residual resistivity of aluminides with vacancies on sites of the other element, about 12 for each 100 of all the crystal's sites"], "method": "The Kubo–Greenwood formula, summed by our own script on the levels and velocities of plane-wave PAW DFT in VASP 6.6.1, in r²SCAN, PBEsol and LDA, all on structures that PBEsol relaxed at 400 eV on 2×2×2 k-points. Each method has one self-consistent run on each cell, on 8 other inequivalent k-points, at 400 eV, with a Gaussian smearing of 0.1 eV and the PBE PAW datasets Al and Cu. The runs have no spin, and no moments were tried. A periodic cell conducts perfectly by itself, so each one's conductivity, as a mean over directions, was summed with an added scattering rate η of 0.1 to 0.5 eV (a Lorentzian's half width), and fitted to 1/(ρ + aη) + cη. The result is the cells' mean ρ, and the extrapolation is our own. The atoms are at rest, so it leaves out phonons, as well as grain boundaries, surfaces, spin–orbit coupling and localisation beyond the cell.", "structures found by": "Three supercells of different shapes each had 70 Cu and 140 Al sites. In each, 25 random Cu atoms were taken out. Each cell was shaken and relaxed on the learned potential PET-MAD, and PBEsol then relaxed its atoms and its cell. The disorder is frozen in, and wasn't annealed. We didn't calculate whether the crystal would hold so much, or would hold it in this form, so a real film may instead have other defects, clusters or a second phase.", "our tests": "We compared about 680 of our results with about 3 defects for each 100 sites, in PBEsol, with the dilute limit by another method and program, which they needn't match exactly. In hosts with ample carriers, about 530 defects with no spin gave a median of 0.99 times that limit, with four fifths between 0.78 and 1.22 times, and all between 0.3 and 2.5. Another 70 weak scatterers, whose limit is under 5 µΩ·cm, gave 0.8 to 2.3 times, and 34 that were run with spin 0.2 to 1.9. In semimetals and other hosts with few carriers, 46 gave 0.1 to 3.3 times. That leaves out the cases that we call unresolved and ten whose guests lay in another place, and no larger amount was compared. The functionals share these errors, so their spread is no bound on them.", "lab check": "This method narrowly passed its lab check on crystals. r²SCAN (or PBEsol, for three with moments) was off by a factor of 1.32 on average, where our limit for passing is 1.35, against the measured residual resistivities of 21 crystals with 2 to 26% of vacancies or solutes. It gave 0.6 to 1.3 times the measured value, but 3.5 times for one nitride whose perfect crystal is unstable. It put in the right order all ten pairs that differ only in amount, and whose measured values differ by over 20%. None had interstitials or exchanged atoms, and none was of NiAl, TiN, Ru, Mo, Rh or Ir.", "doubts": ["Some of these results are doubtful; see the notes after them."], "results": {"r²SCAN": {"the residual resistivity, in µΩ·cm": 14.9, "the same from each cell alone, µΩ·cm": [16.6, 13.9, 14.2], "the same from η of 0.2 to 0.6 eV, µΩ·cm": 16.2, "the same for the perfect crystal, which should give zero, µΩ·cm": 0.8, "states at the Fermi level, per eV and atom": 0.38, "the perfect crystal's states there": 0.29}, "PBEsol": {"the residual resistivity, in µΩ·cm": 13.8, "the same from each cell alone, µΩ·cm": [15.2, 13.2, 13.0], "the same from η of 0.2 to 0.6 eV, µΩ·cm": 14.9, "the same for the perfect crystal, which should give zero, µΩ·cm": 0.7, "states at the Fermi level, per eV and atom": 0.4, "the perfect crystal's states there": 0.31}, "LDA": {"the residual resistivity, in µΩ·cm": 13.7, "the same from each cell alone, µΩ·cm": [14.9, 13.1, 12.9], "the same from η of 0.2 to 0.6 eV, µΩ·cm": 14.6, "the same for the perfect crystal, which should give zero, µΩ·cm": 0.7, "states at the Fermi level, per eV and atom": 0.4, "the perfect crystal's states there": 0.31}}, "the methods' range, as % of their mean": 8, "the resistivity over the number of defects for each 100 of all the sites, µΩ·cm": {"r²SCAN": 1.3, "PBEsol": 1.2, "LDA": 1.2}, "each element's rough share of the states at the Fermi level within the atoms' spheres, in r²SCAN, %": {"Cu": 43, "Al": 57}, "the relaxed cells, in PBEsol": {"density, g/cm³": 3.82, "the perfect crystal's density, g/cm³": 4.49, "swelling over the perfect crystal with as many sites, % by volume (unsure by 0.5 points or more)": -5.0, "the largest principal strain of any cell against the perfect crystal, at equal volumes, % (unsure by up to 2 points)": 5.6, "rms move of the atoms from their sites, Å": 0.15, "shortest and typical distance from an atom of the first element to the nearest of the second, Å": {"Cu–Cu": [2.42, 2.48], "Cu–Al": [2.4, 2.45], "Al–Al": [2.66, 2.73]}}, "the first cell": {"vectors, Å": [[-11.469, -5.817, 4.869], [-5.705, 11.49, -4.966], [-3.004, -8.729, -12.494]], "atoms, Å": [["Al", -16.42, -1.69, -10.05], ["Al", -15.31, -6.82, -7.65], ["Al", -15.35, -4.95, -10.05], ["Al", -16.42, -3.82, -7.61], ["Al", -13.49, 0.94, -12.48], ["Al", -12.47, -3.9, -10.09], ["Al", -12.5, -1.94, -12.46], ["Al", -13.48, -0.93, -10.1], ["Al", -4.87, -7.84, -9.99], ["Al", -9.67, -1.04, -12.54], ["Al", -9.6, 0.94, -14.98], ["Al", -10.66, 1.81, -12.46], ["Al", -13.4, -4.94, -7.59], ["Al", -12.4, -10.05, -5.05], ["Al", -12.38, -7.78, -7.58], ["Al", -13.24, -6.71, -5.18], ["Al", -10.66, -1.91, -10.08], ["Al", -9.65, -6.92, -7.51], ["Al", -9.58, -4.95, -10.09], ["Al", -10.63, -4.04, -7.55], ["Al", -7.78, 0.89, -12.44], ["Al", -6.69, -3.84, -10.03], ["Al", -6.79, -2.05, -12.5], ["Al", -7.66, -0.96, -9.99], ["Al", -7.79, -4.91, -7.55], ["Al", -12.62, 1.92, -10.1], ["Al", -6.95, -7.79, -7.49], ["Al", -7.9, -6.89, -5.09], ["Al", -4.81, -1.88, -9.97], ["Al", -3.83, -6.65, -7.48], ["Al", -3.84, -4.86, -9.97], ["Al", -4.73, -3.8, -7.48], ["Al", -10.63, -7.77, -5.11], ["Al", -15.49, -0.94, -7.58], ["Al", -15.34, 1.04, -10.08], ["Al", -16.32, 1.77, -7.6], ["Al", -13.53, 0.99, -7.62], ["Al", -12.44, -3.95, -5.13], ["Al", -12.45, -2.01, -7.64], ["Al", -13.39, -1.12, -5.02], ["Al", -10.62, 3.79, -9.97], ["Al", -9.59, -0.94, -7.58], ["Al", -9.67, 0.9, -10.06], ["Al", -10.65, 1.93, -7.53], ["Al", -1.91, -4.65, -7.33], ["Al", -6.66, 1.83, -9.95], ["Al", -18.19, -1.68, -7.57], ["Al", -7.63, 4.84, -9.91], ["Al", -10.51, -1.91, -4.99], ["Al", -9.69, -6.81, -2.71], ["Al", -9.74, -4.83, -5.04], ["Al", -10.51, -3.97, -2.61], ["Al", -7.47, 0.83, -7.5], ["Al", -6.92, -3.81, -5.02], ["Al", -6.67, -1.87, -7.57], ["Al", -7.65, -0.99, -5.13], ["Al", -16.26, -2.01, -5.11], ["Al", -3.86, -0.98, -7.5], ["Al", -15.32, -4.86, -5.14], ["Al", -4.74, 1.7, -7.58], ["Al", -4.82, -1.97, -5.12], ["Al", -9.59, 4.8, -7.52], ["Al", -3.84, -4.64, -5.01], ["Al", -4.78, -3.82, -2.56], ["Al", -13.3, -4.84, -2.75], ["Al", -18.19, 1.8, -5.02], ["Al", -12.43, -7.66, -2.73], ["Al", -2.01, -1.25, -5.04], ["Al", -16.24, 3.7, -4.99], ["Al", -15.24, -1.19, -2.61], ["Al", -15.34, 0.87, -5.1], ["Al", -16.18, 1.83, -2.59], ["Al", -7.78, -4.51, -2.49], ["Al", -12.6, 1.76, -4.96], ["Al", -12.62, 3.8, -7.62], ["Al", -13.39, 4.63, -4.94], ["Al", -13.38, 0.87, -2.55], ["Al", -12.58, -3.99, -0.01], ["Al", -12.48, -2.01, -2.65], ["Al", -13.43, -1.24, -0.03], ["Al", -10.66, 3.78, -5.02], ["Al", -9.57, -1.19, -2.58], ["Al", -9.73, 0.83, -5.0], ["Al", -10.61, 1.72, -2.54], ["Al", -7.68, 6.71, -7.46], ["Al", -6.66, 1.68, -5.02], ["Al", -6.64, 3.67, -7.44], ["Al", -7.71, 4.72, -4.99], ["Al", -10.51, -2.15, -0.11], ["Al", -15.34, 4.69, -2.53], ["Al", -9.58, -4.87, -0.14], ["Al", -10.54, -4.04, 2.45], ["Al", -7.62, 0.79, -2.59], ["Al", -6.65, -3.95, 0.03], ["Al", -6.71, -1.9, -2.79], ["Al", -7.66, -1.24, -0.26], ["Al", -4.76, 3.66, -4.94], ["Al", -3.92, -1.1, -2.69], ["Al", -3.98, 0.75, -5.06], ["Al", -4.67, 1.75, -2.61], ["Al", -1.94, 0.83, -2.37], ["Al", -6.63, 7.68, -4.97], ["Al", -1.08, -2.01, -2.56], ["Al", -1.78, -0.93, -0.01], ["Al", -13.32, 6.55, -2.54], ["Al", -12.39, 1.83, -0.04], ["Al", -12.46, 3.78, -2.55], ["Al", -16.4, -3.99, -12.54], ["Al", -4.83, -1.87, 0.05], ["Al", -9.64, 4.73, -2.6], ["Al", -9.65, 6.63, -4.97], ["Al", -10.54, 7.6, -2.52], ["Al", -13.53, -4.98, -12.52], ["Al", -12.43, -9.74, -10.11], ["Al", -9.47, 0.77, -0.07], ["Al", -13.48, -6.88, -10.08], ["Al", -7.63, 6.62, -2.46], ["Al", -6.63, 1.77, -0.06], ["Al", -6.63, 3.7, -2.52], ["Al", -10.56, -3.94, -12.61], ["Al", -16.28, 3.95, -0.01], ["Al", -3.82, 4.67, -2.5], ["Al", -15.24, 0.79, -0.06], ["Al", -7.85, -1.17, -14.91], ["Al", -10.42, -7.86, -10.06], ["Al", -15.42, -1.01, -12.52], ["Al", -9.66, -10.55, -10.13], ["Al", -10.5, -9.74, -7.59], ["Al", -7.8, -4.92, -12.49], ["Al", -6.99, -9.63, -10.01], ["Al", -3.91, 0.88, 0.05], ["Al", -7.77, -6.95, -9.96], ["Al", -16.42, -7.92, -10.05], ["Al", -3.86, -6.98, -12.46], ["Al", -12.43, -2.11, 2.42], ["Al", -4.87, -3.96, -12.44], ["Al", -13.34, -10.76, -7.54], ["Al", -18.26, -3.86, -10.11], ["Al", -18.31, -2.08, -12.55], ["Al", -19.16, -1.15, -10.17], ["Cu", -17.33, -5.88, -8.85], ["Cu", -5.77, -0.04, -11.27], ["Cu", -14.49, -2.95, -11.28], ["Cu", -14.46, -2.92, -8.86], ["Cu", -11.59, -0.08, -13.77], ["Cu", -14.3, -8.76, -6.37], ["Cu", -14.3, -8.68, -3.93], ["Cu", -11.52, -5.91, -8.87], ["Cu", -8.71, -2.95, -11.29], ["Cu", -8.69, -2.93, -8.82], ["Cu", -5.81, -5.82, -8.74], ["Cu", -5.83, -5.76, -6.26], ["Cu", -14.38, -2.94, -6.39], ["Cu", -11.58, 0.01, -8.83], ["Cu", -11.58, -0.07, -6.33], ["Cu", -8.63, 2.9, -11.2], ["Cu", -8.63, 2.81, -8.73], ["Cu", -11.55, -5.87, -1.33], ["Cu", -8.71, -2.93, -6.37], ["Cu", -5.9, -5.71, -3.8], ["Cu", -11.58, 5.7, -6.3], ["Cu", -5.7, 5.68, -8.66], ["Cu", -5.73, 5.67, -6.19], ["Cu", -14.43, 2.82, -6.3], ["Cu", -14.38, -3.11, -1.36], ["Cu", -11.49, -0.18, -1.28], ["Cu", -8.65, 2.76, -6.26], ["Cu", -8.67, 2.74, -3.78], ["Cu", -11.56, -5.89, 1.17], ["Cu", -8.6, -3.02, 1.17], ["Cu", -5.73, -0.1, -1.33], ["Cu", -8.63, 8.61, -6.19], ["Cu", -8.57, 8.62, -3.73], ["Cu", -14.37, 2.79, -1.27], ["Cu", -17.37, -5.93, -11.28], ["Cu", -11.42, 5.7, -1.25], ["Cu", -11.45, -0.16, 1.19], ["Cu", -14.4, -8.85, -8.84], ["Cu", -8.61, 2.79, -1.31], ["Cu", -11.54, -5.92, -11.34], ["Cu", -5.75, 5.66, -3.72], ["Cu", -11.57, -11.68, -8.86], ["Cu", -2.87, 2.81, -1.21], ["Cu", -5.8, -5.91, -11.22], ["Cu", -8.66, 2.86, -13.66]]}, "notes_on_the_results": {"doubts": ["A cell changed its shape by 6%, which a film's surroundings might not allow."]}, "run_times": ["relaxations with the learned potential PET-MAD, and not DFT, 4 runs (185 to 210 atoms): 43 to 74 s each on 4 vCPUs (AMD EPYC).", "PBEsol relaxation, in VASP, 4 runs (185 to 210 atoms): 405 to 1,800 s each on 32 vCPUs (AMD EPYC, Intel Xeon).", "r²SCAN single point with optical matrix elements, in VASP, 6 runs (185 to 210 atoms): 1,344 to 2,431 s each on 32 vCPUs (AMD EPYC, Intel Xeon).", "PBEsol single point with optical matrix elements, in VASP, 6 runs (185 to 210 atoms): 823 to 1,662 s each on 32 vCPUs (AMD EPYC, Intel Xeon).", "LDA single point with optical matrix elements, in VASP, 6 runs (185 to 210 atoms): 691 to 1,854 s each on 32 vCPUs (AMD EPYC, Intel Xeon)."]}